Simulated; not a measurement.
{"formula": "SrGa2Se4", "space_group": "Cccm", "property": "lattice thermal conductivity", "of": {"temperature_K": 300}, "method": {"name": "the phonons' Boltzmann equation with three-phonon, four-phonon and isotope scattering, and wave-like tunnelling between branches, on forces from r²SCAN+rVV10", "program": "The DFT code, phono3py 4.13 and FourPhonon 1.3, with our own scripts for the force constants", "known_error": "In our test of r²SCAN near 300 K on 44 crystals that are bonded in three dimensions, it lay typically 13% above single crystals' measured values and 50% above polycrystals', and one in ten was off by a factor of 2."}, "notes": ["The crystal is taken as perfectly ordered, and any mixing of its elements on one kind of site, as in a solid solution, would usually lower the conductivity, and greatly if their masses differ widely.", "The conductivity is a mean over directions, for the perfect lattice as it is at 0 K, whether or not that survives to this temperature.", "The force constants were fitted to the forces in 100 randomly displaced supercells, with Born charges found by perturbation theory with r²SCAN.", "The strongest bonds set the cubic forces' share, which says little of a loosely held atom.", "The carriers' medians are weighted by the heat that each mode carries, and that of the free path needn't be the product of the other two. These medians follow whichever modes still carry the heat, so more scattering can raise them.", "The carriers' speed along a direction is only its part that way, and the figures that name no direction are of the mean.", "Branches are counted from the lowest at each wavevector.", "The phonons' mesh has 550 wavevectors, and a listed mode's share of the heat is that of all its equivalent wavevectors together. The modes nearest Γ also stand for the longer waves that the mesh misses, so their shares, and those of the lowest frequencies, depend on the mesh.", "Tunnelling between branches is in the conductivity, and is left out of the shares of the heat and of the medians.", "The grains' walls are taken to scatter every phonon. The values by axis within one grain have the bulk crystal's tunnelling.", "An element's sites are numbered in the order in which the structure lists them.", "Wavevectors q are in the reciprocal axes of the conventional cell.", "The remaining notes are on the crystal's structure and ground state.", "The gap in r²SCAN+rVV10 is typically 20 to 30% too narrow, by our tests."], "caution": "The crystal's structure or ground state is in some doubt; see the notes after the results.", "structure": {"cell": {"a": 6.26, "b": 10.871, "c": 10.921}, "sites": [["Sr", "4a", 0, 0, 0.25], ["Ga", "8l", 0.0013, 0.2605, 0], ["Se", "8k", 0.25, 0.25, 0.1693], ["Se", "8l", 0.2352, 0.9189, 0]], "relaxed_in": "r²SCAN+rVV10", "starting_structure": "a calculated one from the Materials Project"}, "values": {"conductivity_W_per_m_K": 2.7, "conductivity_by_axis_W_per_m_K": {"a": 4.2, "b": 2.0, "c": 1.9}, "isotopically_pure_conductivity_W_per_m_K": 2.8, "conductivity_in_100_nm_grains_W_per_m_K": 1.9, "conductivity_by_axis_within_one_100_nm_grain_W_per_m_K": {"a": 2.9, "b": 1.5, "c": 1.3}, "frequency_below_which_heat_is_carried_in_100_nm_grains_cm-1": {"50%": 49, "90%": 143}, "percent_of_heat_by_the_lowest_three_branches_in_100_nm_grains": 50, "lattice_thermal_diffusivity_mm2_per_s": 1.8, "isochoric_heat_capacity_MJ_per_m3_K": 1.48, "heat_carriers": {"median_free_path_nm": 27, "median_speed_km_per_s": 1.9, "median_lifetime_ps": 14, "percent_of_heat_capacity_that_carries_half_the_heat": 1.4}, "heat_carriers_along_the_best_direction": {"median_speed_km_per_s": 1.5, "median_lifetime_ps": 12, "percent_of_heat_capacity_that_carries_half_the_heat": 1.2}, "heat_carriers_along_the_worst_direction": {"median_speed_km_per_s": 1.4, "median_lifetime_ps": 16, "percent_of_heat_capacity_that_carries_half_the_heat": 0.52}, "frequency_below_which_heat_is_carried_cm-1": {"50%": 40, "90%": 116}, "percent_of_heat_by_frequency_cm-1": {"0 to 20": 13, "20 to 40": 36, "40 to 60": 22, "60 to 80": 9, "80 to 100": 6, "100 to 120": 5, "120 to 140": 2, "140 to 160": 1, "160 to 180": 0, "180 to 200": 1, "over 200": 5}, "percent_of_heat_by_branch": {"1": 17, "2": 23, "3": 23, "4": 5, "5": 5, "6": 2, "7 to 42": 25}, "modes_that_carry_the_most_heat": [{"branch": 3, "at": "q = (1/11, 0, 0)", "equivalent_wavevectors": 2, "frequency_cm-1": 22, "speed_km_per_s": 4.4, "lifetime_ps": 140, "percent_of_heat": 5.9}, {"branch": 3, "at": "q = (1/11, 0, 1/5)", "equivalent_wavevectors": 4, "frequency_cm-1": 29, "speed_km_per_s": 3.6, "lifetime_ps": 39, "percent_of_heat": 2.5}, {"branch": 2, "at": "q = (1/11, 1/5, 0)", "equivalent_wavevectors": 4, "frequency_cm-1": 18, "speed_km_per_s": 2.3, "lifetime_ps": 79, "percent_of_heat": 2.0}, {"branch": 2, "at": "q = (1/11, 0, 1/5)", "equivalent_wavevectors": 4, "frequency_cm-1": 19, "speed_km_per_s": 2.3, "lifetime_ps": 72, "percent_of_heat": 1.9}, {"branch": 3, "at": "q = (1/11, 1/5, 0)", "equivalent_wavevectors": 4, "frequency_cm-1": 30, "speed_km_per_s": 3.8, "lifetime_ps": 27, "percent_of_heat": 1.9}, {"branch": 3, "at": "q = (1/11, 1/5, 1/5)", "equivalent_wavevectors": 8, "frequency_cm-1": 35, "speed_km_per_s": 3.4, "lifetime_ps": 17, "percent_of_heat": 1.8}, {"branch": 1, "at": "q = (1/11, 0, 0)", "equivalent_wavevectors": 2, "frequency_cm-1": 10, "speed_km_per_s": 2.0, "lifetime_ps": 180, "percent_of_heat": 1.7}, {"branch": 2, "at": "q = (1/11, 1/5, 1/5)", "equivalent_wavevectors": 8, "frequency_cm-1": 22, "speed_km_per_s": 2.2, "lifetime_ps": 38, "percent_of_heat": 1.6}], "heat_capacity_weighted_anharmonic_linewidth_percent_of_frequency": 1.4, "cubic_forces_at_classical_thermal_displacements_percent_of_harmonic": 18, "four_phonon_percent_of_heat_carrying_phonons_scattering": 7, "tunnelling_percent_of_conductivity": 4}, "ground_state": {"method": "r²SCAN+rVV10", "program": "dft", "energy_above_hull_meV_per_atom": 5, "magnetic_order": "none"}, "notes_on_the_results": {"notes": ["The conductivity would be 8% higher without four-phonon scattering, and unchanged in the relaxation-time approximation.", "Our own correction for the longest sound waves, which phono3py's mesh samples poorly, gives 11% of the conductivity.", "Tunnelling isn't calculated again for the mean values without four-phonon scattering, with one isotope of each element and in grains, but is held at 0.12 W/(m K).", "By the fitted force constants, the lowest optical mode at Γ is 47 cm⁻¹, moving the atoms mostly along b, with 67% of its kinetic energy on Se (42% on Se2 and 26% on Se1) and 32% on Ga; and the lowest mode of the waves that double the cell, at q = (0, 0, 1/2), is 27 cm⁻¹, moving the atoms mostly along b, with 60% of its kinetic energy on Se (30% on Se2 and 30% on Se1), 26% on Ga and 14% on Sr. Under 40 cm⁻¹ the fit can be off by tens of cm⁻¹, and can hide a weak instability.", "A separate calculation of its harmonic spectrum, by frozen waves, found no imaginary mode at its own wavevectors.", "The remaining notes are on the crystal's structure and ground state.", "The crystal lies 5 meV per atom above another structure of this formula, one from OQMD in space group Fddd."]}, "run_times": {"this_property": ["Drawing of randomly displaced supercells: 1 s on 4 vCPUs (AMD EPYC).", "r²SCAN+rVV10 single point, 104 runs: from 12 s (42 atoms, 6 k-points) to 59 s (70 atoms, 12 k-points) on 16 vCPUs (AMD EPYC), summing to 41 min.", "r²SCAN DFPT permittivity and Born charges with their ground state (14 atoms, 48 k-points, further k-points of its own for the field's response): 44 s on 16 vCPUs (AMD EPYC).", "phono3py and FourPhonon, phonon Boltzmann transport with three-phonon scattering and randomly sampled four-phonon processes, after a fit of force constants to given forces (14 atoms, 550 three-phonon q-points): 4.8 min on 16 vCPUs (Intel Xeon).", "Together these used 12 vCPU-hours."]}}